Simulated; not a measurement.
{"formula": "TaOIBrCl", "space_group": "C2/m", "property": "band gap", "method": {"name": "HSE06, without phonons or spin–orbit coupling, but for the values that name the coupling", "program": "dft", "known_error": "In our tests on 25 oxides of early transition metals to which it gave 2 to 4 eV, HSE06 missed the measured gap, mostly an edge of absorption, by 0.4 eV on average, and was usually too wide."}, "notes": ["The change that spin–orbit coupling makes to the gap is from HSE06 made self-consistent with it."], "values": {"band_gap_eV": 2.34, "gap_type": "direct", "valence_top_at": "Γ", "conduction_bottom_at": "Γ", "least_direct_gap_eV": 2.34, "band_gap_with_spin_orbit_eV": 2.26, "least_direct_gap_with_spin_orbit_eV": 2.26}, "structure": {"cell": {"a": 13.885, "b": 3.82, "c": 11.949, "beta": 123.07}, "sites": [["Ta", "4i", 0.1294, 0, 0.1979], ["O", "4i", 0.3805, 0, 0.8212], ["I", "4i", 0.355, 0, 0.3125], ["Br", "4i", 0.1022, 0, 0.9554], ["Cl", "4i", 0.1206, 0, 0.383]], "relaxed_in": "r²SCAN+rVV10", "starting_structure": "a calculated one from the Open Quantum Materials Database"}, "ground_state": {"method": "r²SCAN+rVV10", "program": "dft", "energy_above_hull_meV_per_atom": 5, "band_gap_eV": 1.76, "band_gap_with_spin_orbit_eV": 1.68, "magnetic_order": "none"}, "run_times": {"this_property": ["HSE06 single point with band energies (10 atoms, 36 k-points, bands at 3 k-points): 12 s on 16 vCPUs (Intel Xeon).", "HSE06 single point (10 atoms, 24 k-points): 10 s on 16 vCPUs (AMD EPYC).", "HSE06+SOC single point (10 atoms, 24 k-points): 63 s on 16 vCPUs (AMD EPYC).", "Together these used 23 vCPU-minutes."]}}